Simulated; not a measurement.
{"formula": "Rb2CdCl2F2", "space_group": "I4/mmm", "property": "Bader charges", "method": {"name": "r²SCAN+rVV10, with Bader's analysis of the density", "program": "our DFT code", "known_error": "In our tests on over 100 crystals, our DFT code's and VASP's mean charges of an element differed by 0.01 e in the median, and by about 0.3 e at most, in perchlorates, where our DFT code's match a calculation with all the electrons."}, "notes": ["A Bader charge is not an oxidation state: in a salt it's usually smaller, and in an alloy it also counts how the atoms share the space.", "Our own script averages the atoms' charges, and gives any maximum of the density on a bond between two like atoms of a non-metal or metalloid to those atoms.", "The remaining notes are on the crystal's structure and ground state.", "The gap of a halide in r²SCAN+rVV10 is typically 25 to 35% too narrow, by our tests."], "structure": {"cell": {"a": 4.553, "c": 15.599}, "sites": [["Rb", "4e", 0, 0, 0.3742], ["Cd", "2a", 0, 0, 0], ["Cl", "4e", 0, 0, 0.1636], ["F", "4c", 0, 0.5, 0]], "relaxed_in": "r²SCAN+rVV10", "starting_structure": "a calculated one, made by putting other elements into a structure from the Materials Project or the Crystallography Open Database and relaxing it with the learned potential PET-OMat"}, "values": {"mean_charges_e": {"Rb": 0.87, "Cd": 1.37, "Cl": -0.74, "F": -0.81}, "mean_basin_volumes_Å3": {"Rb": 25.1, "Cd": 14.5, "Cl": 33.6, "F": 14.8}}, "ground_state": {"method": "r²SCAN+rVV10", "program": "our DFT code", "energy_above_hull_meV_per_atom": 0, "magnetic_order": "none"}, "run_times": {"this_property": ["Our DFT code, r²SCAN+rVV10 single point with Bader charges (7 atoms, 243 k-points): 15 s on 4 vCPUs (Intel Xeon)."]}}